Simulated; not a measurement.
{"formula": "KCaInCl6", "space_group": "P-31c", "property": "band gap", "method": {"name": "HSE06, without phonons or spin–orbit coupling, but for the values that name the coupling", "program": "dft"}, "values": {"band_gap_eV": 5.36, "gap_type": "indirect", "valence_top_at": "M", "conduction_bottom_at": "Γ", "least_direct_gap_eV": 5.4, "least_direct_gap_at": "Γ", "band_gap_with_spin_orbit_eV": 5.36}, "structure": {"cell": {"a": 6.865, "c": 12.956}, "sites": [["K", "2b", 0, 0, 0], ["Ca", "2c", "1/3", "2/3", 0.25], ["In", "2d", "2/3", "1/3", 0.25], ["Cl", "12i", 0.0219, 0.379, 0.6365]], "relaxed_in": "r²SCAN+rVV10", "starting_structure": "a calculated one from the Alexandria database"}, "ground_state": {"method": "r²SCAN+rVV10", "program": "dft", "energy_above_hull_meV_per_atom": 9, "band_gap_eV": 4.5, "magnetic_order": "none"}, "notes_on_the_results": {"notes": ["Spin–orbit coupling doesn't change the gap in r²SCAN on this structure, and so is taken not to change HSE06's."], "on_the_method": {"known_error": "In our tests on ten ionic halides to which it gave 4 to 6 eV, HSE06 was 1.1 to 2.6 eV narrower than the measured band gap."}}, "run_times": {"this_property": ["HSE06 single point with band energies (18 atoms, 12 k-points, bands at 2 k-points): 22 s on 16 vCPUs (Intel Xeon).", "r²SCAN single point, 2 runs (18 atoms): 19 s (32 k-points) and 27 s (75 k-points) on 4 vCPUs (Intel Xeon).", "r²SCAN single point with band energies (18 atoms, 32 k-points, bands at 25 k-points): 9 s on 16 vCPUs (AMD EPYC).", "r²SCAN single point with band energies (18 atoms, 32 k-points, bands at 9 k-points): 19 s on 4 vCPUs (Intel Xeon).", "r²SCAN+SOC single point with band energies (18 atoms, 32 k-points, with a search for the band edges over many further k-points): 33 s on 16 vCPUs (AMD EPYC).", "Together these used 21 vCPU-minutes.", "Of these, the runs added for a study of the band edges with spin–orbit coupling (methods run: r²SCAN, r²SCAN+SOC) used 16 vCPU-minutes.", "A calculation may also rest on runs that weren't added for it."]}}